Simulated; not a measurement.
{"formula": "Sr2Ca2Ag15", "space_group": "R-3m", "property": "optical response and colour of a metal", "method": {"name": "r²SCAN", "program": "dft", "known_error": "In our tests on 21 metals, its reflectance near 633 nm missed the measured one by 4 percentage points in the median, but by 19 to 28 in copper, TiN and AuAl₂, and in an earlier test by 38 in VN."}, "notes": ["The spectrum is that of independent particles, without local fields or spin–orbit coupling. The free electrons' damping isn't calculated, but taken as 0.1 eV. The transitions between bands are smeared by 0.1 eV, and their lifetimes, which would smooth peaks and dips, are left out.", "A reflectance is a flat surface's at normal incidence, and the colour is that of its mirror reflection in daylight. They and ε are means over polarisations. The film is free-standing and has that mean ε, and the sunlight is AM1.5G. The sphere is far smaller than the wavelength, and a value for a range is a mean over photon energy.", "r²SCAN puts the filled d bands of Ag too high, so any transitions from them begin too low, in a true metal by some tenths of an eV.", "The lowest plasmon is taken as the first energy at which ε₁ rises through zero with an ε₂ under 2, or under 5 if that zero is sharp. The strongest peak of energy loss can lie far higher. Over 8 eV ε₁ often grazes zero, so the plasmon can be many eV wide, and another zero could have counted. Its energy hasn't been tested against measurement."], "values": {"unscreened_plasma_energy_of_free_electrons_eV": 4.9, "least_unscreened_plasma_energy_over_polarisations_eV": 4.78, "polarisation_of_plasmon_and_onset": "none, as they are those of the mean ε", "lowest_plasmon_eV": 8.26, "interband_onset_eV": null, "reflectance_percent": {"450 nm": 65, "550 nm": 77, "633 nm": 81, "650 nm": 81}, "permittivity_at_633_nm": {"ε1": -13, "ε2": 6.4}, "interband_ε2": {"0.5 eV": 90, "0.75 eV": 51, "1 eV": 29, "1.25 eV": 19, "1.5 eV": 12, "2 eV": 5.8, "3 eV": 3.1, "5 eV": 4.0}, "plasmonic_quality_−ε1/ε2_at_633_nm": 2.1, "colour_CIELAB": {"L*": 90, "a*": -1, "b*": 9, "C*": 9}, "sunlight_absorbed_by_an_opaque_piece_percent": 22, "daylight_through_a_10_nm_film_percent": 49, "width_of_hyperbolic_range_eV": 0.0, "absorption_of_a_small_sphere_in_water_um2_per_um3": {"400 to 700 nm": 44, "700 to 1350 nm": 2.9}, "mean_interband_ε2_from_800_to_2500_nm": 36}, "structure": {"cell": {"a": 9.75, "c": 14.62}, "sites": [["Sr", "6c", 0, 0, 0.3547], ["Ca", "6c", 0, 0, 0.1063], ["Ag", "9d", 0.5, 0, 0.5], ["Ag", "18f", 0.3009, 0, 0], ["Ag", "18h", 0.1636, 0.8364, 0.4848]], "relaxed_in": "r²SCAN", "starting_structure": "a calculated one from the Alexandria database"}, "ground_state": {"method": "r²SCAN", "program": "dft", "energy_above_hull_meV_per_atom": 56, "magnetic_order": "none"}, "notes_on_the_results": {"notes": ["The free electrons' plasma energy is 4.90 eV (5.0 across c and 4.8 along c). The mean ε₁ first rises through zero at 3.70 eV, but with an ε₂ of 3.1 that is too damped to count as a plasmon. With such a loss a zero counts only if its width is under a fifth of its energy, and this one's width is 2.19 eV. The lowest zero that is sharp, or has little loss, is the plasmon at 8.26 eV. By axis, the lowest plasmons are: none under 8 eV (a zero at 3.65 eV is too damped) across c and 7.96 eV (a zero at 3.76 eV is too damped) along c.", "Up to 8 eV, the mean ε₂ of the transitions between bands has a local peak of 4.1 at 4.2 eV. It is already over 1 at 0.3 eV, the lowest energy that is looked at, so no onset is given. A clear window, in which it stays under 1 just above the plasmon, is looked for only where the plasmon lies under 5 eV.", "At 633 nm, depending on the polarisation, it reflects 80% across c and 83% along c, a contrast of 3 points.", "Between 0.5 and 5 eV, a small sphere of it in water absorbs with its most prominent peak at 3.19 eV, where its cross-section for each volume is 116 μm² per μm³ and ε is −3.2 + 2.4i for the polarisation that absorbs most. The sphere's plasmon needs ε₁ near −3.5 and a small ε₂.", "From 4.09 eV to 5.22 eV, ε₁ is negative for one polarisation and positive for another, and that is the widest of several such stretches. But to count as hyperbolic it has to be larger in size than ε₂ in both, and no such range is 0.05 eV wide. Within that stretch it comes nearest at 4.71 eV, where ε is 0.35 + 4.0i across c and −0.33 + 3.8i along c."]}, "run_times": {"this_property": ["r²SCAN single point with independent-particle optics (19 atoms, 175 k-points, 298 bands, k·p interpolation between the k-points): 58 s on 16 vCPUs (AMD EPYC)."]}}